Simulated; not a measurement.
{"formula": "CaCeCuSe3", "space_group": "Cmcm", "property": "refractive index and optical absorption", "method": {"name": "r²SCAN+rVV10 by independent particles, moved to HSE06's gap, without excitons, local fields, phonons or spin–orbit coupling", "program": "dft", "known_error": "We have no test on magnets, and in our tests on 54 other crystals with direct gaps over 1.2 eV, it missed the refractive index measured below the gap by 3% on average."}, "notes": ["Spin–orbit coupling, which is left out, splits a partly filled f shell, and may change the gap and this spectrum markedly.", "The onsets share the error of HSE06's gap. We have no test on such magnets, and in our tests on 44 magnetic insulators of 3d metals HSE06 missed the measured gap by 0.7 eV on average.", "The remaining notes are on the crystal's structure and ground state.", "r²SCAN leaves the 4f electron of trivalent Ce at the Fermi level, which can make an insulator a metal. A partly filled 4f shell has several states in r²SCAN, and a calculation can end in one that is up to 0.1 eV per atom above the lowest.", "Beside the open 4f shell of trivalent Ce, Eu or Yb, the gap in r²SCAN+rVV10 usually opens at the 4f levels, and was 4 to 8 times too narrow in our tests on five oxides.", "r²SCAN+rVV10 can choose the wrong magnetic order, or give one to a crystal that really has none."], "caution": "Some of these results are doubtful; see the notes after them.", "structure": {"cell": {"a": 4.062, "b": 13.045, "c": 11.053}, "sites": [["Ca", "4c", 0, 0.2451, 0.25], ["Ce", "4a", 0, 0, 0], ["Cu", "4c", 0, 0.5263, 0.25], ["Se", "4c", 0, 0.9145, 0.25], ["Se", "8f", 0, 0.3527, 0.5824]], "relaxed_in": "r²SCAN+rVV10", "starting_structure": "a calculated one from the Open Quantum Materials Database"}, "values": {"refractive_index_at_long_wavelengths": 2.46, "electronic_permittivity": 6.03, "refractive_index_at_589_nm": 2.59, "refractive_index_at_589_nm_by_polarisation": {"along a": 2.6, "along b": 2.54, "along c": 2.62}, "birefringence_at_long_wavelengths": 0.056, "birefringence_at_589_nm": 0.072, "abbe_number": null, "onset_of_direct_absorption_at_1_per_μm_eV": 3.36, "onset_above_band_gap_eV": 1.43, "onset_of_direct_absorption_at_10_per_μm_eV": 3.76, "direct_absorption_at_589_nm_per_μm": 0, "efficiency_of_an_ideal_solar_cell_0.5_μm_thick_by_direct_absorption_percent": 5.3}, "ground_state": {"method": "r²SCAN+rVV10", "program": "dft", "energy_above_hull_meV_per_atom": 38, "magnetic_order": "antiferromagnetic", "kind_of_order_is_decided_in_this_method": false}, "notes_on_the_results": {"notes": ["Every transition is moved up by 1.61 eV, which makes the least direct gap 2.22 eV, as in HSE06. The band gap in HSE06 is 1.94 eV, and without phonons nothing is absorbed between the two.", "The transition across r²SCAN+rVV10's least direct gap is forbidden or nearly so: its Kane energy 2|p|²/m is under 0.01 eV. The first transition at that point whose mean Kane energy is 1 eV or more lies 2.44 eV higher.", "Direct absorption that is under 1 per μm, but can still matter in a thick piece, begins at the least direct gap of 2.22 eV.", "Some polarisation reaches 1 per μm at 2.55 eV, but from 2.65 to 3.01 eV none does, and only at 3.39 eV do they all. By axis, it is first reached at 3.24 eV along a, 3.39 eV along b and 2.55 eV along c. In between, the strongest absorption falls back to 0.42 per μm, at 3.21 eV.", "Up to 9 eV, the mean ε₂, smoothed by 0.1 eV, has peaks of 9.8 at 5.4 eV and 7.9 at 7.4 eV.", "The mean index rises by 0.1086 from 656 to 486 nm, for an Abbe number of 14.6, which doesn't count, since the crystal absorbs at or near those wavelengths.", "Sunlight (AM1.5G) offers 16.1 mA/cm² above the band gap of 1.94 eV, of which a film 500 nm thick on a mirror, with no reflection at its front, absorbs 3.6 by direct transitions. With only the radiative loss of a perfect absorber with that gap, a film's efficiency would be 5.3%. That is as uncertain as the absorption near the edge.", "The shift exceeds the gap that it corrects, so the strength of the absorption near the edge is uncertain. Where that absorption is strong, the index is uncertain too, even at long wavelengths. In a magnet one shift for all transitions is crude, and those within an ion's own shell, which colour many such crystals, are missing. r²SCAN+rVV10 misplaces the f levels of Ce, so the transitions from or to them are unreliable.", "A weaker band lies below the main absorption, and the onset at 1 per μm may be either's.", "The remaining notes are on the crystal's structure and ground state.", "The magnetic order is undecided, since the states that were compared may fill their orbitals differently."]}, "run_times": {"this_property": ["HSE06 single point with band energies (24 atoms, 15 k-points, bands at 5 k-points, spin-polarised): 32 min on 32 vCPUs (Intel Xeon).", "r²SCAN+rVV10 single point with independent-particle optics, with its SCF unconverged, 2 runs (24 atoms, 96 k-points, spin-polarised): 6.7 min (1 k-point for the optics, 104 empty bands) and 8.7 min (175 empty bands) on 16 vCPUs (AMD EPYC).", "r²SCAN+rVV10 single point with independent-particle optics, 2 runs (24 atoms, 96 k-points, spin-polarised): 12 min (1 k-point for the optics, 104 empty bands) and 1.8 h (175 empty bands, k·p interpolation between the k-points) on 32 vCPUs (Intel Xeon).", "Together these used 86 vCPU-hours."]}}